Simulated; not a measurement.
{"material": "amorphous Al₀.₇Hf₀.₃O₁.₂N₀.₃ on monolayer MoS₂", "family": "amorphous insulators on monolayer channels", "design": {"channel": "MoS2", "host": "Al", "guest": "Hf", "share": 0.3, "nitrogen": 0.2}, "what": "one periodic stack of amorphous Al₀.₇Hf₀.₃O₁.₂N₀.₃ and monolayer MoS₂, with two interfaces", "formula": "Al37Hf16Mo12H8N17O66S24", "method": "A stack is periodic, with one perfect trigonal prismatic sheet of 12 formula units between the two faces of a film of the insulator. The film was melted and quenched alone by the learned potential PET-MAD, with every mass set to 25 u, and four hydrogens on each face, which extra anions balance (two H₂O in an oxide). Restraints kept it within 21 Å, the anions apart, and each hydrogen on an anion near its face. That potential, with D3's dispersion, laid the sheet on the film and set the stack's height. Then r²SCAN+rVV10 relaxed its atoms for up to about eight steps at Γ, and r²SCAN at one other k-point lined up the sheet and the film's middle by the potentials at their atoms. The insulator's edges are medians over 6 cells of the glass alone, which PET-MAD quenched and r²SCAN relaxed. They are from PBE0 with 1/ε∞ of exact exchange, in one snapshot of PET-MAD's zero-point and 300 K vibrations. The sheet is cut from the 2H crystal, as r²SCAN+rVV10 relaxes that. Its edges are the free sheet's in HSE06, each moved as spin–orbit coupling moves r²SCAN's. The code is our DFT code, but for the crystal, the spin–orbit shifts and the glass's ε∞, which are VASP's.", "check_against_measurements": {"summary": "This method failed its check, against 20 barriers for holes by photoemission on MoS₂ and WS₂ of one or more layers. A change of insulator was 1.31 eV off (root mean square), where 0.5 was allowed and predicting no change gives 1.28. The values were 1.0 eV off, and the worst, one each of TiO₂ and ZnO, 2.5 eV. Three changes of channel on silica were 0.95 eV off, against 0.57. Six conduction edges by internal photoemission were from 0.4 eV too low to 1.4 eV too high. These figures are from before hydrogen was tethered to the anions in the melt. The channel's gap, which the barrier for electrons subtracts, is unchecked, as are the density, the permittivity and the bonds.", "properties": {}}, "caveats": ["The barriers rest on the dipoles of the film's faces, which the potential and the assumed amount of hydrogen set, and the standard errors leave that out. The potential feels no long-range field, and nothing keeps a film unpolarised. So a stack's barriers are for the film's middle, between faces whose own can differ by 2 eV. An insulator that is grown on a sheet may meet it quite differently, and its screening of the sheet's gap isn't included.", "A stack has a gap if r²SCAN gives it over 0.3 eV at its one k-point. The others are averaged in, and the mean is unsound if they are the majority.", "By our own rule, a cell is partly crystallised if its cations' strongest Bragg peak is over half a perfect crystal's. Glassy ones have 0.15 to 0.4 of it, and some lie between.", "The hybrid's gaps of these glasses can miss those of real films by about 2 eV either way. Silica's is 9.9 eV against a measured 8.9 (Afanas'ev and Stesmans, 2000).", "The quick quench leaves defects in some films, such as molecules of water, or silicon with under four anions."], "against_photoemission": "This very pair wasn't compared. In the check's Al₀.₇₁Hf₀.₂₉O₁.₆₅ on multilayer MoS₂, the barrier for holes is 0.25 eV below one group's measured value. Nitrogen moves the valence edge, and this design may miss by another amount.", "this_stack": {"electron_barrier_ev": 2.044, "hole_barrier_ev": 1.234, "r2scan_gap_at_one_k_point_ev": 1.519}, "mean_of_all_stacks": {"electron_barrier_ev": 2.07, "hole_barrier_ev": 1.207, "percent_with_a_gap": 100.0}, "partly_crystallised": false, "strongest_bragg_peak_of_the_cations": 0.221, "closest_pair_across_without_hydrogen": {"atoms": "S–O", "angstrom": 2.95}, "hydrogens_on_no_anion": 0, "oxygens_with_two_or_more_hydrogens": 0, "quench_ps": 14.4, "structure_from_learned_potential": {"lattice_angstrom": [[11.0, 0.0, 0.0], [-5.5, 9.526, 0.0], [0.0, 0.0, 25.486]], "sites_fractional": [["Mo", 0.1505, 0.6444, 0.0553], ["S", 0.8152, 0.3086, 0.9954], ["S", 0.8153, 0.31, 0.1169], ["Mo", 0.3163, 0.9775, 0.0547], ["S", 0.9839, 0.6443, 0.9947], ["S", 0.9835, 0.6445, 0.1164], ["Mo", 0.1488, 0.1431, 0.0543], ["S", 0.8169, 0.8124, 0.9946], ["S", 0.8163, 0.8099, 0.1159], ["Mo", 0.3154, 0.4764, 0.0544], ["S", 0.9816, 0.144, 0.9944], ["S", 0.9833, 0.1444, 0.1165], ["Mo", 0.4826, 0.812, 0.0547], ["S", 0.148, 0.4769, 0.994], ["S", 0.1508, 0.4779, 0.1164], ["Mo", 0.4826, 0.3098, 0.0541], ["S", 0.1493, 0.9769, 0.9937], ["S", 0.1505, 0.9786, 0.1157], ["Mo", 0.6499, 0.6441, 0.0546], ["S", 0.3155, 0.3099, 0.9932], ["S", 0.315, 0.3081, 0.1143], ["Mo", 0.8154, 0.9776, 0.0557], ["S", 0.483, 0.6445, 0.9938], ["S", 0.4834, 0.6458, 0.1146], ["Mo", 0.6488, 0.1431, 0.0556], ["S", 0.3157, 0.8106, 0.9938], ["S", 0.3168, 0.8122, 0.1159], ["Mo", 0.8162, 0.4765, 0.0555], ["S", 0.4835, 0.1434, 0.9938], ["S", 0.4819, 0.1444, 0.1158], ["Mo", 0.9839, 0.8112, 0.0551], ["S", 0.651, 0.478, 0.9937], ["S", 0.6482, 0.4769, 0.1157], ["Mo", 0.9824, 0.3105, 0.0558], ["S", 0.65, 0.9781, 0.9943], ["S", 0.6481, 0.9769, 0.1164], ["O", 0.7486, 0.9848, 0.5841], ["Al", 0.5636, 0.6885, 0.3666], ["O", 0.1871, 0.3739, 0.6086], ["N", 0.391, 0.1445, 0.7904], ["O", 0.419, 0.5419, 0.6727], ["Hf", 0.5912, 0.2987, 0.7651], ["O", 0.4235, 0.1736, 0.397], ["O", 0.0347, 0.4823, 0.5214], ["Al", 0.7292, 0.5976, 0.7608], ["N", 0.2229, 0.8185, 0.5349], ["Al", 0.3274, 0.7327, 0.5486], ["O", 0.6535, 0.2458, 0.33], ["O", 0.8826, 0.7297, 0.8913], ["Hf", 0.1894, 0.2051, 0.4505], ["O", 0.2001, 0.6062, 0.6997], ["Al", 0.3582, 0.5548, 0.6106], ["Al", 0.1627, 0.1068, 0.307], ["Hf", 0.1229, 0.2285, 0.6845], ["O", 0.6601, 0.826, 0.877], ["O", 0.2014, 0.9417, 0.8531], ["O", 0.6799, 0.7152, 0.4259], ["O", 0.7371, 0.4798, 0.8049], ["O", 0.8978, 0.9359, 0.5133], ["O", 0.6307, 0.0311, 0.4019], ["Hf", 0.3225, 0.0256, 0.4935], ["N", 0.1237, 0.0692, 0.7331], ["O", 0.5524, 0.4666, 0.7427], ["N", 0.4607, 0.9017, 0.8375], ["O", 0.9262, 0.1343, 0.7186], ["O", 0.9664, 0.9256, 0.8234], ["Hf", 0.9023, 0.1702, 0.2562], ["Al", 0.2923, 0.785, 0.7031], ["Al", 0.8954, 0.7917, 0.5449], ["Hf", 0.3111, 0.067, 0.7053], ["N", 0.6285, 0.9095, 0.4854], ["Al", 0.6358, 0.831, 0.5508], ["N", 0.3627, 0.2564, 0.2888], ["N", 0.9006, 0.1754, 0.3369], ["Al", 0.8132, 0.0392, 0.6482], ["O", 0.9662, 0.3704, 0.2463], ["Al", 0.6363, 0.8557, 0.2695], ["O", 0.3449, 0.6807, 0.4854], ["N", 0.674, 0.4193, 0.4072], ["Al", 0.3565, 0.7535, 0.322], ["O", 0.8651, 0.1783, 0.5074], ["O", 0.1544, 0.0012, 0.448], ["O", 0.6831, 0.6014, 0.6334], ["Hf", 0.5344, 0.7923, 0.7983], ["Al", 0.8418, 0.7484, 0.6549], ["Al", 0.2489, 0.5759, 0.4303], ["Hf", 0.7726, 0.6049, 0.4434], ["O", 0.1074, 0.1973, 0.5231], ["O", 0.1116, 0.6276, 0.4319], ["Al", 0.0799, 0.6607, 0.4983], ["Al", 0.7735, 0.8886, 0.4594], ["O", 0.6951, 0.8467, 0.3359], ["Al", 0.3465, 0.9608, 0.8131], ["O", 0.908, 0.367, 0.6187], ["Hf", 0.5176, 0.3211, 0.345], ["O", 0.0577, 0.4082, 0.8177], ["O", 0.2259, 0.6069, 0.595], ["O", 0.1784, 0.434, 0.3172], ["Al", 0.8606, 0.9961, 0.3511], ["O", 0.1755, 0.2054, 0.3696], ["Al", 0.0401, 0.918, 0.3859], ["Al", 0.0606, 0.4974, 0.2936], ["O", 0.3682, 0.5837, 0.7957], ["N", 0.2241, 0.2796, 0.8464], ["Hf", 0.1906, 0.1035, 0.8128], ["Al", 0.052, 0.652, 0.3689], ["Al", 0.7698, 0.128, 0.7435], ["N", 0.0838, 0.1614, 0.253], ["O", 0.9874, 0.1263, 0.6189], ["O", 0.9113, 0.977, 0.4149], ["Hf", 0.3668, 0.4812, 0.2857], ["Al", 0.473, 0.8415, 0.439], ["O", 0.7089, 0.731, 0.7956], ["O", 0.6724, 0.033, 0.2728], ["O", 0.7999, 0.8832, 0.674], ["Hf", 0.52, 0.4176, 0.6667], ["O", 0.3806, 0.4485, 0.2118], ["O", 0.7497, 0.2524, 0.7784], ["Al", 0.7843, 0.3495, 0.3783], ["O", 0.2717, 0.8968, 0.6534], ["N", 0.1305, 0.3754, 0.432], ["Al", 0.3284, 0.5722, 0.7246], ["Hf", 0.278, 0.2539, 0.5691], ["O", 0.4412, 0.4609, 0.5786], ["O", 0.4369, 0.9457, 0.3291], ["Al", 0.7968, 0.7982, 0.8575], ["Al", 0.03, 0.7937, 0.8514], ["O", 0.7898, 0.9274, 0.2297], ["O", 0.5174, 0.5139, 0.3435], ["Al", 0.079, 0.2965, 0.3632], ["N", 0.9809, 0.8084, 0.606], ["O", 0.0306, 0.6657, 0.8142], ["Al", 0.1685, 0.8796, 0.5963], ["O", 0.3016, 0.234, 0.6514], ["O", 0.8741, 0.4432, 0.8959], ["Hf", 0.7184, 0.3021, 0.6479], ["N", 0.5127, 0.2146, 0.6918], ["O", 0.1971, 0.9734, 0.3466], ["O", 0.9315, 0.6871, 0.4992], ["Al", 0.9241, 0.0892, 0.5507], ["Hf", 0.8865, 0.9277, 0.7479], ["O", 0.715, 0.1165, 0.6759], ["Al", 0.3489, 0.9955, 0.3744], ["O", 0.2125, 0.3777, 0.7376], ["Al", 0.6949, 0.113, 0.4672], ["O", 0.3551, 0.9146, 0.4345], ["O", 0.9495, 0.7276, 0.3921], ["N", 0.4068, 0.698, 0.388], ["Al", 0.6232, 0.069, 0.3337], ["O", 0.8689, 0.7335, 0.7233], ["O", 0.2569, 0.0572, 0.5681], ["O", 0.747, 0.4415, 0.6997], ["O", 0.5543, 0.1517, 0.4889], ["O", 0.8218, 0.2919, 0.4365], ["O", 0.6082, 0.3612, 0.6004], ["O", 0.4735, 0.7367, 0.5814], ["O", 0.7274, 0.9671, 0.7738], ["N", 0.1692, 0.6808, 0.3148], ["O", 0.9353, 0.4743, 0.3469], ["O", 0.9846, 0.96, 0.3246], ["O", 0.4496, 0.7837, 0.7277], ["O", 0.7036, 0.707, 0.5421], ["Hf", 0.9164, 0.4622, 0.8214], ["Al", 0.5541, 0.3096, 0.468], ["N", 0.462, 0.6979, 0.2795], ["N", 0.3666, 0.2537, 0.4909], ["Al", 0.976, 0.3408, 0.474], ["O", 0.6545, 0.4701, 0.5038], ["O", 0.2798, 0.8944, 0.7502], ["Al", 0.6273, 0.523, 0.5672], ["Al", 0.2135, 0.4132, 0.8076], ["Al", 0.07, 0.4457, 0.5901], ["H", 0.375, 0.2493, 0.2495], ["H", 0.151, 0.2234, 0.2245], ["H", 0.8507, 0.8903, 0.2226], ["H", 0.405, 0.5253, 0.1879], ["H", 0.6529, 0.8685, 0.9091], ["H", 0.4947, 0.9312, 0.8749], ["H", 0.8303, 0.4965, 0.9065], ["H", 0.2414, 0.2987, 0.8855]]}, "structure_after_r2scan": {"lattice_angstrom": [[11.0, 0.0, 0.0], [-5.5, 9.526, 0.0], [0.0, 0.0, 25.486]], "sites_fractional": [["Mo", 0.088, 0.6154, 0.0561], ["S", 0.7532, 0.2813, 0.9952], ["S", 0.7542, 0.2823, 0.1178], ["Mo", 0.2537, 0.9492, 0.0559], ["S", 0.9216, 0.6165, 0.9959], ["S", 0.9213, 0.6152, 0.1178], ["Mo", 0.0868, 0.1152, 0.0559], ["S", 0.7557, 0.7832, 0.9952], ["S", 0.7527, 0.7805, 0.1172], ["Mo", 0.2532, 0.4484, 0.055], ["S", 0.9199, 0.1154, 0.9949], ["S", 0.9208, 0.1167, 0.1178], ["Mo", 0.4207, 0.7835, 0.055], ["S", 0.0862, 0.4487, 0.9941], ["S", 0.0887, 0.4492, 0.1171], ["Mo", 0.4207, 0.2823, 0.0555], ["S", 0.0867, 0.9484, 0.9947], ["S", 0.0877, 0.9496, 0.1176], ["Mo", 0.5878, 0.6153, 0.0551], ["S", 0.2532, 0.281, 0.9941], ["S", 0.2533, 0.2817, 0.1163], ["Mo", 0.7538, 0.9488, 0.0565], ["S", 0.4207, 0.616, 0.9937], ["S", 0.4205, 0.6173, 0.115], ["Mo", 0.5874, 0.1157, 0.0564], ["S", 0.2531, 0.7827, 0.9942], ["S", 0.2548, 0.7829, 0.117], ["Mo", 0.7543, 0.4486, 0.0561], ["S", 0.4209, 0.1153, 0.9946], ["S", 0.4203, 0.1163, 0.1173], ["Mo", 0.9212, 0.7824, 0.0565], ["S", 0.5884, 0.4486, 0.994], ["S", 0.5874, 0.4488, 0.1167], ["Mo", 0.9207, 0.2829, 0.056], ["S", 0.5887, 0.9501, 0.9945], ["S", 0.5864, 0.9482, 0.1175], ["O", 0.7652, 0.9931, 0.5839], ["Al", 0.5781, 0.6933, 0.3675], ["O", 0.2048, 0.3831, 0.6071], ["N", 0.4027, 0.1488, 0.7898], ["O", 0.4312, 0.5493, 0.6725], ["Hf", 0.6034, 0.3069, 0.768], ["O", 0.4356, 0.1795, 0.3973], ["O", 0.0499, 0.4897, 0.5214], ["Al", 0.7532, 0.6001, 0.7556], ["N", 0.2407, 0.8276, 0.5345], ["Al", 0.3457, 0.7413, 0.5477], ["O", 0.6666, 0.2506, 0.3307], ["O", 0.8962, 0.7396, 0.8923], ["Hf", 0.2052, 0.212, 0.4501], ["O", 0.2102, 0.6137, 0.7], ["Al", 0.375, 0.5627, 0.6096], ["Al", 0.1779, 0.112, 0.3064], ["Hf", 0.1384, 0.2364, 0.6845], ["O", 0.6687, 0.8232, 0.8737], ["O", 0.2166, 0.949, 0.8544], ["O", 0.6938, 0.7216, 0.426], ["O", 0.7553, 0.4905, 0.8057], ["O", 0.9136, 0.944, 0.5129], ["O", 0.6451, 0.0352, 0.4015], ["Hf", 0.3385, 0.0329, 0.4926], ["N", 0.1406, 0.0788, 0.7334], ["O", 0.5671, 0.4737, 0.7432], ["N", 0.4801, 0.912, 0.8354], ["O", 0.9423, 0.1426, 0.7182], ["O", 0.9811, 0.9305, 0.8231], ["Hf", 0.9168, 0.1757, 0.2559], ["Al", 0.3037, 0.7927, 0.703], ["Al", 0.9138, 0.8003, 0.5438], ["Hf", 0.3295, 0.0776, 0.7062], ["N", 0.6436, 0.9166, 0.4855], ["Al", 0.6535, 0.8386, 0.5508], ["N", 0.377, 0.2593, 0.2894], ["N", 0.9149, 0.1804, 0.3364], ["Al", 0.8295, 0.0498, 0.648], ["O", 0.9803, 0.3751, 0.2457], ["Al", 0.6492, 0.8599, 0.2689], ["O", 0.3598, 0.687, 0.4846], ["N", 0.6891, 0.427, 0.4074], ["Al", 0.3696, 0.7592, 0.3208], ["O", 0.8811, 0.185, 0.5068], ["O", 0.1697, 0.0082, 0.4477], ["O", 0.6983, 0.6132, 0.634], ["Hf", 0.5503, 0.7988, 0.796], ["Al", 0.8601, 0.7593, 0.6538], ["Al", 0.2644, 0.5836, 0.4295], ["Hf", 0.7875, 0.6125, 0.4439], ["O", 0.1237, 0.2037, 0.5226], ["O", 0.1275, 0.6353, 0.4311], ["Al", 0.0974, 0.6686, 0.4978], ["Al", 0.7885, 0.8962, 0.4592], ["O", 0.7078, 0.8498, 0.3352], ["Al", 0.3592, 0.966, 0.8135], ["O", 0.9281, 0.3794, 0.621], ["Hf", 0.5315, 0.3265, 0.3457], ["O", 0.0708, 0.4134, 0.8179], ["O", 0.2435, 0.6166, 0.5945], ["O", 0.193, 0.4393, 0.3164], ["Al", 0.8737, 0.9997, 0.3503], ["O", 0.1879, 0.2096, 0.369], ["Al", 0.0547, 0.9243, 0.3854], ["Al", 0.074, 0.5025, 0.2935], ["O", 0.3818, 0.5913, 0.7948], ["N", 0.2395, 0.2876, 0.8456], ["Hf", 0.2038, 0.1094, 0.8133], ["Al", 0.0663, 0.6588, 0.3681], ["Al", 0.7863, 0.1366, 0.7436], ["N", 0.0992, 0.1671, 0.2517], ["O", 0.0038, 0.1367, 0.6184], ["O", 0.9255, 0.9823, 0.4143], ["Hf", 0.382, 0.4872, 0.2848], ["Al", 0.4896, 0.8498, 0.4382], ["O", 0.7271, 0.7364, 0.7915], ["O", 0.6861, 0.0377, 0.2725], ["O", 0.8184, 0.8938, 0.6731], ["Hf", 0.5336, 0.427, 0.6674], ["O", 0.4032, 0.4497, 0.2117], ["O", 0.7654, 0.2617, 0.7779], ["Al", 0.7986, 0.3558, 0.3783], ["O", 0.2896, 0.9079, 0.6535], ["N", 0.1456, 0.3824, 0.4314], ["Al", 0.3401, 0.5808, 0.7239], ["Hf", 0.294, 0.2616, 0.5689], ["O", 0.4592, 0.4679, 0.5789], ["O", 0.451, 0.9513, 0.3289], ["Al", 0.8075, 0.798, 0.8544], ["Al", 0.0449, 0.8028, 0.8527], ["O", 0.8058, 0.9301, 0.2306], ["O", 0.5291, 0.5196, 0.3434], ["Al", 0.0937, 0.3024, 0.3628], ["N", 0.9991, 0.8175, 0.605], ["O", 0.0466, 0.6714, 0.8181], ["Al", 0.1872, 0.8895, 0.596], ["O", 0.3182, 0.2413, 0.6519], ["O", 0.882, 0.4395, 0.8979], ["Hf", 0.7411, 0.3207, 0.652], ["N", 0.5334, 0.2293, 0.6941], ["O", 0.2109, 0.978, 0.3461], ["O", 0.9494, 0.6947, 0.4986], ["Al", 0.9407, 0.0975, 0.5504], ["Hf", 0.9031, 0.9349, 0.747], ["O", 0.7325, 0.1284, 0.6761], ["Al", 0.363, 0.0018, 0.3741], ["O", 0.2248, 0.3862, 0.7369], ["Al", 0.7107, 0.119, 0.467], ["O", 0.37, 0.9208, 0.434], ["O", 0.9638, 0.7339, 0.3919], ["N", 0.4219, 0.7054, 0.3869], ["Al", 0.6371, 0.0743, 0.3335], ["O", 0.893, 0.7468, 0.7216], ["O", 0.2745, 0.0662, 0.5676], ["O", 0.7694, 0.4646, 0.7029], ["O", 0.5698, 0.1582, 0.4886], ["O", 0.8365, 0.2977, 0.436], ["O", 0.6314, 0.3741, 0.6026], ["O", 0.4906, 0.7422, 0.5804], ["O", 0.7427, 0.9744, 0.7728], ["N", 0.1824, 0.6862, 0.3136], ["O", 0.949, 0.4802, 0.3467], ["O", 0.9981, 0.9649, 0.3237], ["O", 0.4618, 0.791, 0.7263], ["O", 0.7215, 0.7146, 0.5415], ["Hf", 0.9304, 0.4681, 0.8233], ["Al", 0.5712, 0.3175, 0.4687], ["N", 0.4734, 0.7025, 0.2773], ["N", 0.3829, 0.2629, 0.4907], ["Al", 0.9911, 0.3482, 0.4739], ["O", 0.6716, 0.4768, 0.5046], ["O", 0.2915, 0.9002, 0.7507], ["Al", 0.6456, 0.5317, 0.5679], ["Al", 0.2278, 0.4211, 0.8069], ["Al", 0.0875, 0.4558, 0.5902], ["H", 0.3898, 0.253, 0.25], ["H", 0.1693, 0.2348, 0.2249], ["H", 0.8715, 0.8968, 0.228], ["H", 0.4241, 0.5251, 0.1873], ["H", 0.6536, 0.8546, 0.907], ["H", 0.5281, 0.9542, 0.8702], ["H", 0.8442, 0.4988, 0.9082], ["H", 0.2483, 0.3052, 0.885]]}, "definitions": "The barrier for holes is the channel's valence edge less the insulator's, and that for electrons is the insulator's conduction edge less the channel's. By our own rule, the glass's valence edge passes over one filled level for every 20 anions, which in oxides usually puts it 0.2 to 0.7 eV under the highest, and with nitrogen can put it further. Its conduction edge passes over up to as many empty levels that are spread over fewer than ten atoms.", "run_times": ["r²SCAN and HSE06 on the channel in our DFT code, 2 runs (3 to 12 atoms): 8 to 30 s each on 16 vCPUs (AMD EPYC, Intel Xeon).", "melt, quench and vibrations of the glass with PET-MAD, 6 runs (115 atoms): 2,195 to 2,621 s each on 4 vCPUs (AMD EPYC).", "r²SCAN relaxation of the glass in our DFT code, 6 runs (115 atoms): 187 to 512 s each on 16 vCPUs (AMD EPYC, Intel Xeon).", "levels of the glass in our DFT code, once with HSE06 and twice with dielectric-dependent PBE0, 6 runs (115 atoms): 289 to 539 s each on 16 vCPUs (AMD EPYC).", "melt and quench of the film with PET-MAD, 16 runs (144 atoms): 1,880 to 2,794 s each on 4 vCPUs (AMD EPYC).", "relaxation of the sheet on the film with PET-MAD and D3, 16 runs (180 atoms): 492 to 664 s each on 4 vCPUs (AMD EPYC).", "r²SCAN+rVV10 relaxation of the stack in our DFT code, 16 runs (180 atoms): 69 to 248 s each on 16 vCPUs (AMD EPYC, Intel Xeon)."]}